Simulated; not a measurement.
{"step": "SiCl2F* → SiClF* + Cl*", "face": "ZrSi₂(021)", "about": "Part of a network of reactions for the thermal atomic layer deposition of ZrSi2 on itself. The slab was cut from the crystal at rev-vdW-DF2's lattice (a = 3.698, b = 14.789, c = 3.674 Å), and is 8.9 Å thick, with its lowest 56% of atoms held and Si outermost. In rev-vdW-DF2 it had the lowest surface energy, by only 2.8%, of 36 endings of 9 low-index faces that aren't polar, each in its smallest cell, at chemical potentials midway between those of the film's equilibria with its two neighbouring solids. In rev-vdW-DF2's tests of this slab with Cl, CO and an adatom, a finer k-mesh than the energies' moved an energy of adsorption by up to 0.02 eV (1.3%), a wider cell (where the site was the same) by 0.03 eV (2.3%), and more held layers by 0.10 eV (7.1%), where the percentages are of those energies' mean size. By rev-vdW-DF2's static energies this ending would take up more Si even at the film's Si-poor limit, so a lone fragment here binds to a face that would probably be partly covered.", "method": "Plane-wave PAW DFT in our DFT code. rev-vdW-DF2 made the structures and vibrations, from starts that learned potentials proposed, and r²SCAN+rVV10, optB88-vdW and RPBE are single points on those structures. optB88-vdW is close kin to rev-vdW-DF2, so their agreement shows little, and RPBE has no dispersion, so it binds large fragments too weakly. A star marks what is adsorbed. Each fragment is alone in its cell on a clean face, where a film that grows is crowded and rough. Energies are electronic, with no zero-point energy unless they say so. The slab is Zr18Si36, with its lowest 30 atoms held, in a cell of 0.92 nm² by 25 Å, with a dipole correction. Its k-mesh is 2×2 shifted for structures and 3×3 for energies, which are extrapolated from a Gaussian smearing of 0.2 eV. Each energy had a search for lower electronic states. rev-vdW-DF2's also tested for a magnet, and the other methods have spin only where it found one. Wavenumbers are with the slab held still, so by the reduced mass the stretch of a bond to one of its atoms is too low, by up to about half where that atom is much the lighter. Reactants and products are each at their lowest found, and apart, from runs that aren't among those timed here. Atoms count as bonded within 1.22 times the sum of their covalent radii plus 0.1 Å, and hollows of different stacking aren't told apart.", "search": "The learned potential PET-MAD began 18 scans and 40 guesses with the bonds half made, and refined the lowest, which it also tried at 24 other places. Another learned potential climbed from 32 copies of the lowest tops. DFT tried 4 of the lowest paths, and a lower one may exist. Moves between sites and conformers are taken to be faster than the step. One calculator jumped between all these structures, which is the likely cause of any warning on its trajectory's energy.", "known_errors": ["Against 15 barriers of small molecules on Ru, Rh, Ir and NiAl, derived from measurements (three are those of functionals that match molecular beams, one of them RPBE), the mean absolute error was 0.41 eV (46% of the mean size) in rev-vdW-DF2, 0.50 (55%) in r²SCAN+rVV10, 0.35 (39%) in optB88-vdW and 0.16 (18%) in RPBE. On average rev-vdW-DF2 put the 7 from the gas 0.56 eV (77%) too low, the 5 splittings on the surface 0.29 eV (31%) too low and the 3 recombinations 0.28 eV (22%) too high. In rev-vdW-DF2, 29 differences between them of over 0.2 eV (0.87 on average) were 58% off, and 86% had the right sign. So rev-vdW-DF2 missed our pass mark (0.2 eV and 25%, with differences under 50% off and 85% right in sign). RPBE met it. Trends between faces are barely tested. No measured case had a halogen, a precursor or a large ligand, or was on Mo or a silicide.", "A random 162 steps were searched again on PET-MAD alone, about three times as hard and from another seed. In rev-vdW-DF2 its top was over 0.1 eV lower (about 14% of a typical barrier) in 24, and that much higher in 11. Only 10 of the lower ones were converged saddles that lead to the products, and those were at most 0.5 eV lower.", "As a test of the program alone, VASP made r²SCAN+rVV10 single points on the same structures for 1099 steps of smaller fragments without spin. Its barriers differed from our DFT code's by a mean 0.004 eV (0.6% of their mean size), and by at most 0.03."], "outcome": "The top is a saddle that was converged on DFT's forces, with a negative curvature along its mode. DFT relaxations from its two sides gave the structures before and after it. Those could stop at 0.05 eV/Å, so either may be a shelf and no true minimum.", "top_above_the_reactants_eV": {"rev-vdW-DF2": 0.37, "r²SCAN+rVV10": 0.57, "optB88-vdW": 0.44, "RPBE": 0.6, "range": "0.23 eV, 46% of their mean size (0.20 eV without RPBE)"}, "reaction_energy_eV": {"rev-vdW-DF2": -0.65, "r²SCAN+rVV10": -0.7, "optB88-vdW": -0.56, "RPBE": -0.61, "range": "0.14 eV, 22% of their mean size (0.14 eV without RPBE)", "signs": "agree"}, "rates": {"about": "By transition-state theory, at kT/h over the highest in free energy of the top and the two sides, with no tunnelling, diffusion or count of equivalent paths. Where two fragments meet, a constant is per site, and is to be multiplied by both coverages. The adsorbate's atoms vibrate harmonically on a rigid slab, with imaginary modes and those under 50 cm⁻¹ raised to that, which understates the entropy of what is loosely bound.", "°C": [200, 300, 400], "forward": {"rev-vdW-DF2_zero_point_change_to_the_top_eV": -0.03, "rev-vdW-DF2_prefactor_over_the_top_at_300_°C_per_s": "1.2e+12", "log10_rate_constant_per_s": {"rev-vdW-DF2": [8.4, 9.1, 9.5], "r²SCAN+rVV10": [6.3, 7.3, 8.0], "optB88-vdW": [7.6, 8.4, 9.0], "RPBE": [6.0, 7.1, 7.8], "range": [2.4, 2.0, 1.7], "range_without_RPBE": [2.1, 1.8, 1.5]}}, "backward": {"rev-vdW-DF2_zero_point_change_to_the_top_eV": -0.02, "rev-vdW-DF2_prefactor_over_the_top_at_300_°C_per_s": "1.9e+12", "log10_rate_constant_per_s": {"rev-vdW-DF2": [1.6, 3.4, 4.8], "r²SCAN+rVV10": [-1.1, 1.2, 2.9], "optB88-vdW": [1.8, 3.6, 4.9], "RPBE": [-0.4, 1.8, 3.4], "range": [2.9, 2.4, 2.0], "range_without_RPBE": [2.9, 2.4, 2.0]}}}, "in_rev-vdW-DF2": {"apart": {"SiCl2F*": "Si to 1 Si; Cl to 1 Zr", "Cl*": "Cl to 1 Si and 1 Zr", "SiClF*": "Si to 2 Si and 1 Zr"}, "along_the_path": {"before": {"eV_against_the_top_on_the_structures_mesh": -0.07, "parting_Si2–Cl3_Å": 2.32, "bonded": "Si to 2 Si and 2 Zr; Cl to 1 Zr (×2)"}, "top": {"eV_against_the_top_on_the_structures_mesh": 0.0, "parting_Si2–Cl3_Å": 2.9, "bonded": "Si to 2 Si; Cl to 1 Zr (×2)"}, "after": {"eV_against_the_top_on_the_structures_mesh": -0.01, "parting_Si2–Cl3_Å": 3.26, "bonded": "Si to 2 Si; Cl to 1 Zr (×2)"}}, "at_the_top": {"bonds_to_the_slab_Å": {"Si2–Si(s)": [2.38, 2.45], "Cl3–Zr(s)": [2.55], "Cl4–Zr(s)": [2.8]}, "own_bonds_Å": {"F1–Si2": 1.61, "Si2–Cl4": 2.24}, "bader_charge_e": -0.82, "bader_charges_e": {"F1": -0.85, "Si2": 1.37, "Cl3": -0.64, "Cl4": -0.7}, "work_function_eV": {"clean": 4.95, "with_it": 5.52}, "d_band_centre_of_the_bonded_atoms_when_clean_eV": 1.31, "largest_move_of_a_slab_atom_Å": 0.26, "wavenumbers_cm-1": "10 81 95 114 117 136 162 217 238 271 343 829", "structure_Å": "F1 0.00 0.00 2.46; Si2 -0.56 0.54 1.05; Cl3 -3.27 -0.28 1.64; Cl4 -1.29 2.53 1.76; Si(s) -1.07 -1.31 -0.47; Si(s) 0.89 1.53 -0.55; Zr(s) -3.50 0.13 -0.87; Zr(s) -1.46 3.15 -0.96"}}, "doubts": ["Some of these results are doubtful; see the notes after them."], "notes_on_the_results": {"doubts": ["On a rigid slab the saddle has no imaginary mode, so its lowest one is left out of the rates."]}, "run_times": ["a search for a fragment's poses with the learned potential PET-MAD (58 atoms): 259 s on 16 vCPUs (AMD EPYC).", "a search for a step's saddles with the learned potential PET-MAD (58 atoms): 645 s on 16 vCPUs (AMD EPYC).", "rev-vdW-DF2 search for a saddle and its ends in our DFT code, with the learned potential PET-MAD choosing the steps, 2 runs (58 atoms): 169 to 543 s each on 16 vCPUs (AMD EPYC).", "rev-vdW-DF2 relaxation of a slab in our DFT code (54 atoms): 18 s on 16 vCPUs (AMD EPYC).", "rev-vdW-DF2 single point on a slab in our DFT code, with a search for lower electronic states, 3 runs (54 to 58 atoms): 11 to 189 s each on 16 vCPUs (AMD EPYC, Intel Xeon).", "r²SCAN+rVV10 single point on a slab in our DFT code, with a search for lower electronic states, 2 runs (54 to 58 atoms): 64 to 105 s each on 16 vCPUs (AMD EPYC, Intel Xeon).", "optB88-vdW single point on a slab in our DFT code, with a search for lower electronic states, 2 runs (54 to 58 atoms): 48 to 50 s each on 16 vCPUs (Intel Xeon).", "RPBE single point on a slab in our DFT code, with a search for lower electronic states, 2 runs (54 to 58 atoms): 16 to 23 s each on 16 vCPUs (AMD EPYC).", "searches for saddles and their ends with a learned potential, and not DFT (58 atoms): 5 s on one shared H100.", "rev-vdW-DF2 force constants of an adsorbate by finite differences in our DFT code (58 atoms): 151 s on 16 vCPUs (AMD EPYC)."]}